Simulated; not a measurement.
{"formula": "Ca2Ge", "space_group": "Pnma", "property": "relaxed structure and ground state", "method": {"name": "HSEsol", "program": "dft", "in_general": "The crystal is relaxed with density functional theory in a plane-wave PAW code, using HSEsol, a hybrid of PBEsol with a quarter of exact exchange at short range, with spin. DFT starts from a learned potential's guess (PET-MAD or PET-OMat) where that lies near the starting structure, and from the starting structure too where the guess goes far. A few collinear magnetic orders are tried wherever a moment survives, and the relaxation keeps the starting symmetry unless such an order lowers it. All this is at 0 K, for perfectly ordered crystals, without zero-point energy, spin–orbit coupling, a Hubbard U or long-range dispersion forces. Here r²SCAN relaxes each crystal first and searches its magnetic orders. HSEsol then relaxes it again on a coarser k-mesh, and its energy is corrected to the usual mesh by the change that r²SCAN shows between the two. In HSE06, where we tested it, that leaves an error of about 2 meV per atom in an insulator, and up to 20 in a metal. Where both functionals give a crystal no moments and a gap of over 0.15 eV, and r²SCAN shows that the coarser mesh displaces its structure, that is corrected in the same way.", "caveats": ["HSEsol keeps HSE06's screening length, which HSE06's authors chose partly by its agreement with 13 solids' measured band gaps, and this crystal may have been among them.", "This is the usual orthorhombic Ca₂Ge. A hexagonal structure has also been reported, whose bonds are implausible."]}, "structure": {"cell": {"a": 7.606, "b": 4.806, "c": 8.97}, "sites": [["Ca", "4c", 0.0192, 0.25, 0.1777], ["Ca", "4c", 0.1534, 0.25, 0.5749], ["Ge", "4c", 0.2536, 0.25, 0.8958]], "relaxed_in": "HSEsol", "starting_structure": "a calculated one from the Materials Project", "before_relaxation": {"space_group": "Pnma", "cell": {"a": 7.649, "b": 4.851, "c": 9.014}, "sites": [["Ca", "4c", 0.0182, 0.25, 0.1783], ["Ca", "4c", 0.1544, 0.25, 0.5762], ["Ge", "4c", 0.2535, 0.25, 0.8978]]}}, "values": {"volume_Å3_per_atom": 27.32, "density_g_per_cm3": 3.1, "formation_energy_eV_per_atom": -0.671, "band_gap_eV": 0.71, "least_direct_gap_eV": 0.71, "magnetic_order": "none"}, "notes_on_the_results": {"notes": ["Relaxed Ca₂Ge: space group Pnma, 12 atoms in the primitive cell, 27.32 Å³ per atom, 3.10 g/cm³", "Neighbours: Ca1 has 5 Ge (1 at 3.09, 2 at 3.24 and 2 at 3.55 Å) and 6 Ca at 3.52 to 3.71 Å. Ca2 has 4 Ge (3 at 2.98 and 1 at 3.05 Å) and 8 Ca at 3.52 to 3.71 Å. Ge has 9 Ca at 2.98 to 3.55 Å.", "Formation energy: −0.671 eV per atom, from fcc Ca (space group Fm-3m) and Ge (space group Fd-3m).", "Magnetism: no moments.", "r²SCAN had relaxed the crystal to 27.79 Å³ per atom.", "Band gap (HSEsol): 0.71 eV, direct, at Γ. On this structure r²SCAN's gap is 0.60 eV, and direct."]}, "run_times": {"this_calculation": ["r²SCAN single point, 4 runs (12 atoms): from 8 s (45 k-points) to 20 s (192 k-points) on 4 vCPUs (Intel Xeon), summing to 63 s.", "r²SCAN relaxation (12 atoms, 60 k-points, 5 steps): 12 s on 16 vCPUs (Intel Xeon).", "HSEsol relaxation (12 atoms, 45 k-points, 4 steps): 6.0 min on 16 vCPUs (Intel Xeon).", "r²SCAN single point with band energies (12 atoms, 72 k-points, bands at 87 k-points): 11 s on 16 vCPUs (AMD EPYC).", "r²SCAN single point with band energies (12 atoms, 72 k-points, bands at 4 k-points): 10 s on 4 vCPUs (Intel Xeon).", "HSEsol single point with band energies (12 atoms, 54 k-points, bands at 2 k-points): 64 s on 16 vCPUs (AMD EPYC).", "Together these used 2.1 vCPU-hours."]}}